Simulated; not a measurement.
{"formula": "Y2Co(SO4)2(TeO3)2", "space_group": "P-1", "property": "vacancy", "of": {"defect": "S vacancy", "charge": 0}, "method": {"name": "r²SCAN+U (U = 2.3 eV on Co) supercell, relaxed in a fixed cell", "program": "dft", "known_error": ""}, "notes": ["It is in a ferromagnetic supercell of 105 atoms that repeats every 10.9 Å.", "No start put an electron or a hole on a chosen atom, so a lower state in which one is trapped may have been missed.", "In the compound the chemical potential of S is at most its element's, and wherever it is lower, the vacancy costs less by as much.", "Only the neutral defect was calculated, though in a crystal with a gap a charged one may cost less.", "The values leave out spin–orbit coupling.", "The remaining notes are on the crystal's structure and ground state.", "In our tests on oxides, the gap in r²SCAN with a U missed measured ones by 0.5 eV on average, and was about as often too wide as too narrow.", "r²SCAN+U can choose the wrong magnetic order, or give one to a crystal that really has none."], "caution": "The crystal's structure or ground state is in some doubt; see the notes after the results.", "values": {"formation_energy_with_its_atom_put_in_its_element_eV": 8.82, "the_same_with_no_atom_moved_eV": 14.91, "element_as": "orthorhombic S₈ (space group Fddd)", "change_of_net_moment_muB": 0.0}, "structure": {"cell": {"a": 5.264, "b": 7.811, "c": 8.091, "alpha": 64.54, "beta": 72.82, "gamma": 85.86}, "sites": [["Y", "2i", 0.0813, 0.2517, 0.5181], ["Co", "1a", 0, 0, 0], ["Te", "2i", 0.5156, 0.2731, 0.8386], ["S", "2i", 0.2332, 0.7548, 0.7488], ["O", "2i", 0.0929, 0.5943, 0.7552], ["O", "2i", 0.1301, 0.7748, 0.929], ["O", "2i", 0.1796, 0.9254, 0.5859], ["O", "2i", 0.2498, 0.5612, 0.3963], ["O", "2i", 0.2526, 0.9228, 0.169], ["O", "2i", 0.276, 0.1942, 0.7491], ["O", "2i", 0.4789, 0.2711, 0.2865]], "relaxed_in": "r²SCAN+U (U = 2.3 eV on Co)", "starting_structure": "a calculated one from the Materials Cloud three-dimensional crystals database, as copied in the data set Massive Atomic Diversity"}, "ground_state": {"method": "r²SCAN+U", "program": "dft", "energy_above_hull_meV_per_atom": 0, "magnetic_order": "ferromagnetic", "kind_of_order_is_decided_in_this_method": false}, "notes_on_the_results": {"notes": ["Relaxing moves the nearest atoms: 4 O by between 0.17 Å inwards and 0.30 Å outwards. That counts only the distance from the site, and the whole move is up to 2.19 Å. The distances that shorten by 0.4 Å or more, to under 3.6 Å, are 1 O–Y from 4.01 to 2.27 Å, 1 O–Y from 4.65 to 2.49 Å, 2 O–O from 2.44 to 1.32 Å, 1 O–Y from 3.84 to 3.32 Å, 1 O–Y from 4.17 to 3.42 Å, 1 Co–O from 4.34 to 2.90 Å and 10 more, which may include new bonds.", "The crystal's gap in r²SCAN+U is 3.66 eV, and the vacancy leaves 2.0 electrons in it, about 0.7 eV above the valence band, and 2.0 empty states in it, about 2.2 eV above the valence band. Further filled levels lie up to about 0.2 eV above the valence band.", "A learned potential (PET-OMat) gave DFT its first guess. It also pushed the atoms around this vacancy to look for other minima, and the lowest that it reached in that way led DFT to the form that counts. Such a search can miss a still lower one. Ten further starting structures for DFT had a new bond or two between the vacancy's anions, or one anion moved into the empty site. Those gave no clearly lower form. Also relaxed: the same site from a starting structure with bonded anions, 0.03 eV higher (its largest move is O's 1.52 Å, its shortest new contact is O–O at 1.32 Å and its highest filled level lies about 0.7 eV above the valence band); the same site from a starting structure with bonded anions, 0.17 eV higher (its largest move is O's 2.64 Å, its shortest new contact is O–O at 1.32 Å and its highest filled level lies about 0.7 eV above the valence band); the same site from a starting structure with an anion in the empty site, 0.56 eV higher (its largest move is O's 2.20 Å and its shortest new contact is O–O at 1.32 Å); the same site from a starting structure with bonded anions, 0.68 eV higher; the same site from a starting structure with bonded anions, 1.22 eV higher; the same site from a starting structure with an anion in the empty site, 1.25 eV higher; the same site from the undistorted crystal, 1.57 eV higher; the same site from a starting structure with bonded anions, 2.23 eV higher; the same site from a starting structure with bonded anions, 2.67 eV higher.", "The remaining notes are on the crystal's structure and ground state.", "The magnetic order is undecided, since the lowest states are too close to rank with confidence."]}, "run_times": {"this_property": ["The learned potential PET-OMat, relaxations of a supercell with a vacancy (104 atoms, 1 defect position): 3.4 min on 16 vCPUs (AMD EPYC).", "r²SCAN+U relaxation in a fixed cell, 13 runs (6 k-points, spin-polarised): from 2.9 min (105 atoms, 5 steps) to 52 min (104 atoms, 34 steps) on 16 vCPUs, summing to 4.0 h.", "r²SCAN+U single point, 5 runs (spin-polarised): from 12 s (21 atoms, 60 k-points) to 3.4 min (104 atoms, 6 k-points) on 16 vCPUs, summing to 7.4 min.", "Together these used 67 vCPU-hours.", "Its runs, timed or not, include those on the perfect crystal, but not any shared ones behind its element's energy."]}}